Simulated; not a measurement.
{"formula": "CoSbP", "space_group": "Pbca", "property": "refractive index and optical absorption", "method": {"name": "r²SCAN by independent particles, moved to HSE06's gap, without excitons, local fields, phonons or spin–orbit coupling", "program": "dft", "known_error": "In our tests on 54 crystals with direct gaps over 1.2 eV, it missed the refractive index measured below the gap by 3% on average, while Abbe numbers were about a quarter too high, and absorption near the edge was often only half the measured."}, "notes": ["If p, d or f levels of Sb form a band edge, spin–orbit coupling mixes them, which can brighten a weak or forbidden transition, though not one that parity forbids.", "The onsets share the error of HSE06's gap. In our tests on eight compounds of Cr, Fe, Co or Ni without moments, HSE06's gap was always wider than the measured one, by 0.5 to 2.3 eV, about as much as it lay above plain r²SCAN's.", "Coordinates of k are in the reciprocal axes of the conventional cell.", "The remaining notes are on the crystal's structure and ground state.", "r²SCAN puts the magnetic metals Cr, Fe and Co too low in energy beside many of their compounds, so one that has been made can seem unstable, most of all where that element is among its competing phases."], "caution": "Some of these results are doubtful; see the notes after them.", "structure": {"cell": {"a": 5.939, "b": 5.973, "c": 10.941}, "sites": [["Co", "8c", 0.0149, 0.1168, 0.101], ["Sb", "8c", 0.1196, 0.0025, 0.3241], ["P", "8c", 0.1474, 0.7257, 0.5689]], "relaxed_in": "r²SCAN", "starting_structure": "a calculated one from the Alexandria database"}, "values": {"refractive_index_at_long_wavelengths": 4.8, "electronic_permittivity": 23.0, "refractive_index_at_589_nm": 5.58, "refractive_index_at_589_nm_by_polarisation": {"along a": 5.31, "along b": 5.29, "along c": 6.11}, "birefringence_at_long_wavelengths": 0.151, "birefringence_at_589_nm": 0.822, "abbe_number": null, "onset_of_direct_absorption_at_1_per_μm_eV": 1.22, "onset_above_band_gap_eV": 0.39, "onset_of_direct_absorption_at_10_per_μm_eV": 1.46, "direct_absorption_at_589_nm_per_μm": 40, "efficiency_of_an_ideal_solar_cell_0.5_μm_thick_by_direct_absorption_percent": 19.7}, "ground_state": {"method": "r²SCAN", "program": "dft", "energy_above_hull_meV_per_atom": 43, "magnetic_order": "none"}, "notes_on_the_results": {"notes": ["Every transition is moved up by 0.39 eV, which makes the least direct gap 1.10 eV, as in HSE06. The band gap in HSE06 is 0.83 eV, and without phonons nothing is absorbed between the two.", "The transition across r²SCAN's least direct gap, at a point near k = (0, 0.17, 0.21), is weak: its Kane energy 2|p|²/m is 0.04 eV, as a mean over polarisations (0.13 along a, 0.00 along b and 0.00 along c). The first transition at that point whose mean Kane energy is 1 eV or more lies 1.25 eV higher.", "The polarisations' onsets lie close together: their spread, from where one reaches 1 per μm to where all do, is 0.06 eV.", "Up to 8 eV, the mean ε₂, smoothed by 0.1 eV, has a peak of 31 at 3.6 eV.", "Light of 589 nm lies above the direct gap, so the index there is the real part of a complex one, which we haven't tested and which can change fast with the wavelength. The mean index doesn't rise from 656 nm to 486, where it is 5.69 and 5.36, so it has no Abbe number.", "Sunlight (AM1.5G) offers 52.9 mA/cm² above the band gap of 0.83 eV, of which a film 500 nm thick on a mirror, with no reflection at its front, absorbs 39.7 by direct transitions. With only the radiative loss of a perfect absorber with that gap, a film's efficiency would be 19.7%.", "If this gap lies between the filled and the empty d levels of Co, HSE06 may overstate it, since in pyrite it sets such levels over 1 eV farther apart than GW does (Zhang and Jiang, 2021, Front. Chem. 9, 747972). The onsets would then be too high, and the index too low.", "The remaining notes are on the crystal's structure and ground state.", "Without spin–orbit coupling, a narrow gap in r²SCAN of a compound of Sb, Te, Hg or Tl can be too wide as well as too narrow."]}, "run_times": {"this_property": ["HSE06 single point with band energies (24 atoms, 75 k-points, bands at 13 k-points): 82 s on 32 vCPUs (Intel Xeon).", "r²SCAN single point with independent-particle optics (24 atoms, 90 k-points, 45-point k-mesh for the optics, 268 bands, k·p interpolation between the k-points): 2.4 min on 4 vCPUs (Intel Xeon).", "r²SCAN single point with independent-particle optics (24 atoms, 90 k-points, 1 k-point for the optics, 72 empty bands): 73 s on 4 vCPUs (Intel Xeon).", "Together these used 58 vCPU-minutes."]}}